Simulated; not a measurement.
{"material": "amorphous SiO₂/largely crystalline HfO₂ with an oxide layer of 75% La and 25% Sm", "family": "dipole layers between amorphous silica and largely crystalline hafnia", "design": {"dopant": "La", "codopant": "Sm", "share": 25}, "added_cations_1e14_per_cm2": {"La": 5.44, "Sm": 1.81}, "method": "Learned potentials made this structure. NEP89 quenched the two films, and PET-MAD relaxed them, and then, with every mass set to 25 u, melted the middle of the stack at 5000 K, held it at 3200 K for 4.5 ps, cooled it to 1400 K in 9 ps and then to 100 K, and relaxed it. r²SCAN in our DFT code at 500 eV (PAW, Γ point, dipole correction) then relaxed it for up to 12 steps, towards 0.12 eV/Å. Atoms tagged 0 stayed where the potentials put them, and those tagged 2 moved as one body. The undoped stacks' and crystalline oxides' values were calculated beforehand in our DFT code, with the same PAW files. A threshold shift is the vacuum step of a blank, which is the same stack with a layer of HfO₂, less this stack's. The learned potential is poor for open 4f shells, so it melted Y in place of Sm, and only the DFT relaxation tells the two apart. There Sm is trivalent, with its 4f electrons held in the core, so their levels are left out of the gap.", "check_against_measurements": {"summary": "This method missed its check against measured shifts twice. At first, against the stack with no layer, only three of La, Al, Y, Mg and Sc had the right sign, where four were asked. The blank was brought in after that, and Ti, Ta, Sr and three lanthanides were tried, the last with Y standing in for them in the melt. Differences between layers were then 0.32 V off (root mean square), where 0.25 was allowed and predicting no change gives 0.44. Against the blank, ten of the 11 shifts were too negative, and two of the three measured as positive weren't reproduced. The most negative shift was about twice the largest reported for it, and for the four new elements with negative measured shifts, differences were no better than predicting none. So the check supports a large change's direction, and not its size. Most measured doses are unknown, and two values are inferred from abstracts. The other elements, and the gap, thickness and energy, are unchecked.", "properties": {"threshold shift": {"bar": "missed, with differences between layers 0.32 V off, where 0.25 was allowed and predicting no change gives 0.44, and two of three measured positive shifts not reproduced", "least_change_taken_as_resolved": "0.75 V"}}}, "limits": "There is no silicon channel, gate metal or fixed charge, and the layer was put at the interface by hand. The potentials have no explicit long-range electrostatics. PET-MAD's energies favour large dipoles more than r²SCAN's do, so it probably exaggerates differences between layers. The slab's free faces can set its gap. The melt's height is fixed by an assumed volume for each oxide, which the added thickness mostly repeats.", "caution": "Some of these results are doubtful; see the notes after them.", "zero_of_the_shifts": "The blank only adds HfO₂ to HfO₂, which should shift nothing, yet its vacuum step lies 0.26 ± 0.05 V from that of the stack with no layer, for an unknown cause. So the zero of these shifts is unsure by about that much, and those from the blank were mostly more negative than the measured ones.", "cells": 127, "threshold_shift_V": {"mean": -0.629, "standard_error": 0.072}, "added_thickness_angstrom": {"mean": 2.916, "standard_error": 0.022}, "slab_gap_r2SCAN_plus_HSE06_opening_eV": {"mean": 5.026, "standard_error": 0.051}, "energy_per_cation_from_crystalline_oxide_eV": {"mean": -0.456, "standard_error": 0.028}, "single_cells_shifts_V": [-0.11, -0.98, -0.56, 0.41, -1.95, 0.72, 0.32, -1.89, -1.15, -0.46, -0.37, -1.33, 0.15, -1.79, -0.81, -0.97, -1.59, -0.31, -0.06, 0.79, -1.32, 0.06, -1.3, -0.64, -0.79, -0.41, -0.69, -1.63, -1.24, -0.7, 0.55, -1.55, -1.24, 0.65, -0.35, -0.24, -0.95, -1.06, -0.48, -1.8, -0.31, -0.94, -1.04, -1.36, -0.73, 1.07, 0.11, -0.37, -1.38, -1.34, 0.77, -1.78, -1.15, -0.88, 0.39, -1.88, -1.44, 0.43, 0.17, 0.09, -0.66, -1.46, -0.08, -0.87, -2.73, -1.16, 0.57, -1.25, -0.5, 0.73, -0.26, 0.37, -0.05, -0.41, -1.79, -0.28, -0.34, -0.54, -0.6, -0.49, -2.09, -0.73, -1.11, -0.86, -0.31, -1.22, -1.33, -0.07, -0.48, -0.66, -0.45, -0.39, -0.47, 0.57, -0.04, -2.02, -2.0, -1.78, -2.37, -2.81, -0.26, -0.37, -0.64, -1.25, -0.25, -0.62, 0.69, -0.65, -0.2, -0.24, -0.36, -0.29, -0.56, -0.78, 1.11, -0.67, -0.06, -1.42, -0.67, -0.22, -0.81, 1.2, 0.04, -0.59, -0.51, 1.04, -1.58], "report": "Means over 127 cells, each ± its standard error. Of its oxygens, 47% also bind Si and 56% Hf. Its depths have a standard deviation of 2.0 Å.\nSm: effective coordination number 5.5, with Sm–O bonds of 2.33 Å. Of its oxygens, 43% also bind Si and 56% Hf. Its depths have a standard deviation of 2.1 Å.\nAgainst the stack with no layer, Si–O–Si bridges change by −2.6 ± 0.2 a cell, and oxygens on just one Si by +5.3 ± 0.4. Against the blank, whose HfO₂ itself opens about two bridges, they change by −0.6 ± 0.2 and +1.2 ± 0.4.\nThickness added to the stack with no layer: +2.92 ± 0.02 Å. The melt was held 2.97 Å taller, by an assumed 40.9 Å³ for each added cation with its oxygen, so this thickness mostly repeats an input.\nGap of the whole slab: 5.03 ± 0.05 eV, against 5.09 in the blank. It is r²SCAN's mean of 4.01 eV, plus the 1.02 eV that HSE06 adds in 4 of the cells.\nIn r²SCAN the highest filled state lies 94% on O, with 32% in the two unmelted outer layers. In r²SCAN the lowest empty state lies 45% on O, 32% on Hf, 16% on La, 5% on Si, with 47% in the two unmelted outer layers. A state's shares are as our DFT code divides it among the atoms, and another division would give other shares.\nEnergy to take in a cation from La₂O₃ (space group 164, relaxed in r²SCAN in VASP) and Sm₂O₃ (space group 206, relaxed in r²SCAN in VASP): −0.46 ± 0.03 eV. It includes what the fast quench leaves in the glass.\nThe learned potential is poor for open 4f shells, so it melted Y in place of Sm, and only the DFT relaxation tells the two apart. There Sm is trivalent, with its 4f electrons held in the core, so their levels are left out of the gap.\nr²SCAN's root mean square force on the melted atoms was 0.34 eV/Å before it relaxed them. The largest force left in a cell has a median of 0.11 eV/Å, and is at most 2.28.", "notes_on_the_results": {"known_limit": "Where our DFT code holds a lanthanide's 4f shell in the core, it uses pslibrary's PAW files with an added f projector. That projector was set by agreement with VASP, so a repeat in VASP isn't wholly independent. "}, "run_times": ["melt and quench of 2 cells with the learned potential PET-MAD, 64 runs (164 atoms): 2,258 to 6,462 s each on 4 vCPUs (AMD EPYC, Intel Xeon).", "r²SCAN relaxation in our DFT code, 128 runs (164 atoms): 135 to 974 s each on 16 vCPUs (AMD EPYC, Intel Xeon).", "HSE06 single point in our DFT code, 4 runs (164 atoms): 419 to 680 s each on 16 vCPUs (AMD EPYC, Intel Xeon)."]}